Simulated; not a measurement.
{"material": "amorphous Ge₅₀Se₂₇Te₂₃", "family": "selector and phase-change alloys", "design": {"base": "Ge", "second": "Te", "second_percent": 23, "third": "Se", "third_percent": 27, "fourth": null, "fourth_percent": 0}, "nominal_atomic_percent": {"Ge": 50.0, "Se": 27.0, "Te": 23.0}, "method": "One cell of this glass, which learned potentials quenched from the melt and DFT then relaxed. One cell's values scatter about the glass's. The melts were cooled under a load, which was chosen to bring six trial glasses near their measured densities. So fast a quench leaves more disorder than a real glass has, and the composition may really crystallise or unmix. The cells were relaxed in r²SCAN+rVV10 at one k-point, without spin, first by VASP and then more tightly by our DFT code, which moved this cell's atoms by up to 0.82 Å. The density, the neighbours, the spectrum and HSE06's levels are our DFT code's, of the cells as it left them. The moduli, the formation energy and any dielectric constant are VASP's, of the cells as VASP had left them. A cell counts as relaxed if no force is over 0.15 eV/Å. A learned potential proposes how the ions follow a strain or a field, and directions in which it slides are pinned. That can leave one cell's modulus a fifth too high. The moduli are Voigt's averages, an upper bound. Neighbours are counted within 0.4 Å of the sum of their covalent radii but not across four-membered rings, and their means are over the atoms. The mean bond length averages each kind of bond's median. The formation energy is from the elements' crystals and molecules, whose runs had their own cutoff and k-meshes, with no correction. The electrons' responses are plain r²SCAN's. The spectrum is our DFT code's, of independent electrons on a 2×2×2 mesh, with the empty bands raised by HSE06's shift. Tauc's line is fitted where α is 100,000 to 400,000 per cm. The index is at 1550 nm, from that spectrum alone. The index leaves out the defects' absorption, below the Tauc gap or under 0.25 eV in r²SCAN. A nearly gapless cell's index can be a fifth from the others'. In plain r²SCAN this cell's gap is 0.53 eV at Γ, but 0.31 eV on the spectrum's mesh, so a gap at Γ overstates its band gap.", "check_against_measurements": {"summary": "Against measurements on chalcogenide films and glasses, this method's mean error, and its root-mean-square error in a change, were: density 3% low and 4% (32 cases, and 1 with no value); Young's modulus 14% low and 20% (32 cases); index 7% high and 11% (18 cases); dielectric constant κ 4% high and 24% (8 cases, and 2 with no value); Tauc gap 22% low and 29% (27 cases). Over amorphous materials of all sorts, they were 1% high and 2% for 50 bond lengths, and 1% high and 13% for 53 coordination numbers. Between like materials the Tauc gap did no better than predicting no change. There were too few cases to judge dielectric constant κ. No formation energy or thermal conductivity was compared. The check didn't have our DFT code's relaxation, spectra and levels, so the errors with those are untested.", "properties": {"density": {"bar": "met", "least_change_taken_as_resolved": "10%"}, "Young's modulus": {"bar": "missed, with an error in a change of 20%, against a bar of 13% and 44% for predicting no change", "least_change_taken_as_resolved": "22%"}, "refractive index": {"bar": "missed, with an error in a change of 11%, against a bar of 3.5% and 22% for predicting no change", "least_change_taken_as_resolved": "13%"}, "mean bond length": {"bar": "missed, with an error in a change of 2.7% among films, against a bar of 2% and 22% for predicting no change", "least_change_taken_as_resolved": "4%"}, "mean coordination number": {"bar": "missed, with an error in a change of 13% (15% among films), against a bar of 10% and 69% for predicting no change", "least_change_taken_as_resolved": "17%"}}, "failed": {"Tauc gap, between like materials": "an error in a change of 29%, against a bar of 9% and 24% for predicting no change"}}, "atoms_in_the_cell": {"Ge": 50, "Se": 27, "Te": 23}, "density_g_per_cm3": 5.194, "youngs_modulus_gpa": null, "mean_coordination": 2.96, "mean_bond_length_angstrom": 2.557, "formation_energy_ev_per_atom": -0.034, "refractive_index": 4.432, "tauc_gap_ev": 0.424, "bulk_modulus_gpa": null, "shear_modulus_gpa": null, "hse06_gap_between_levels_at_gamma_ev": 0.758, "failures": ["It gave no response to a field. The electrons didn't reach self-consistency."], "structure_from_the_learned_potential": {"cubic_cell_side_angstrom": 14.108, "positions_angstrom": {"Ge": [[13.106, 1.325, 8.817], [13.019, 5.812, 8.514], [11.153, 11.628, 7.447], [12.001, 4.274, 0.456], [13.443, 12.155, 10.842], [5.828, 8.993, 7.486], [8.434, 6.076, 12.064], [2.698, 7.68, 8.445], [4.514, 12.728, 3.042], [0.196, 10.143, 7.462], [12.809, 13.536, 7.234], [3.916, 8.348, 11.755], [5.207, 6.024, 13.991], [8.76, 10.526, 6.062], [12.522, 8.047, 0.892], [1.081, 10.679, 0.785], [9.293, 13.578, 2.501], [3.129, 1.474, 7.49], [1.438, 0.65, 0.181], [5.638, 12.464, 0.776], [13.155, 4.09, 3.874], [1.812, 5.596, 1.785], [1.263, 5.511, 13.425], [5.169, 1.087, 10.388], [4.016, 10.655, 7.053], [8.848, 7.198, 1.438], [7.528, 12.135, 10.055], [11.084, 1.324, 2.168], [2.461, 8.883, 13.861], [10.763, 4.642, 4.348], [6.803, 3.278, 7.341], [8.671, 1.759, 6.558], [1.117, 5.879, 5.927], [4.326, 3.795, 0.884], [8.032, 0.364, 4.557], [8.194, 9.283, 0.067], [1.619, 13.04, 10.184], [5.304, 11.255, 4.964], [8.079, 3.755, 0.746], [13.34, 11.375, 13.283], [9.809, 5.676, 10.031], [0.476, 0.819, 4.346], [11.961, 3.513, 8.462], [6.083, 1.829, 3.911], [13.054, 1.07, 13.238], [9.706, 11.374, 13.8], [3.671, 11.805, 9.31], [12.568, 11.71, 3.638], [10.213, 3.747, 6.631], [4.646, 13.652, 12.702]], "Se": [[9.453, 3.011, 3.128], [5.0, 6.998, 8.562], [7.135, 12.563, 5.983], [1.388, 5.643, 8.719], [12.919, 6.743, 6.347], [14.1, 6.208, 3.221], [0.351, 7.769, 13.261], [11.677, 9.64, 13.191], [4.828, 13.859, 8.323], [12.408, 10.237, 5.784], [2.109, 9.209, 10.155], [4.049, 0.619, 4.34], [10.828, 2.173, 13.872], [12.252, 13.127, 0.382], [6.078, 2.177, 1.465], [3.001, 3.883, 2.878], [9.458, 11.475, 11.348], [2.248, 12.904, 12.672], [13.797, 9.564, 2.424], [7.36, 8.162, 12.167], [11.631, 7.208, 9.892], [12.349, 10.567, 9.415], [3.173, 5.852, 12.034], [7.828, 13.46, 0.555], [10.172, 6.063, 13.775], [7.038, 5.717, 1.946], [10.615, 3.488, 10.442]], "Te": [[5.282, 11.268, 11.451], [11.937, 0.481, 4.998], [8.424, 5.489, 7.683], [2.444, 8.727, 6.027], [6.512, 8.858, 4.89], [10.277, 7.191, 3.657], [3.018, 2.495, 13.143], [11.891, 0.202, 10.916], [8.043, 9.601, 8.664], [0.348, 3.172, 5.99], [3.397, 7.627, 1.891], [6.687, 4.2, 12.27], [5.945, 9.892, 1.268], [1.916, 12.501, 2.555], [1.469, 1.63, 9.788], [9.94, 11.105, 3.087], [13.944, 2.341, 2.086], [9.302, 0.127, 8.452], [1.167, 12.69, 6.922], [7.823, 1.198, 10.61], [4.649, 3.373, 8.922], [5.807, 4.143, 5.093], [13.438, 4.228, 12.285]]}}, "structure_relaxed_by_dft": {"cubic_cell_side_angstrom": 14.063, "positions_angstrom": {"Ge": [[12.983, 1.235, 8.806], [13.079, 5.707, 8.426], [10.934, 11.594, 7.466], [11.972, 4.174, 0.443], [13.484, 12.018, 10.792], [5.617, 9.013, 7.446], [8.47, 6.152, 11.928], [2.579, 7.551, 8.233], [4.574, 12.728, 3.148], [14.029, 9.788, 7.455], [12.626, 13.443, 7.177], [3.834, 8.196, 11.541], [5.215, 6.018, 13.904], [8.679, 10.562, 6.085], [12.559, 7.977, 0.875], [1.173, 10.61, 0.695], [9.154, 13.565, 2.504], [3.049, 1.621, 7.481], [1.426, 0.406, 0.284], [5.581, 12.589, 0.807], [13.136, 3.974, 3.925], [1.826, 5.608, 1.823], [1.279, 5.397, 13.418], [5.161, 1.289, 10.46], [3.723, 10.647, 7.075], [8.828, 7.149, 1.455], [7.503, 12.093, 9.985], [11.029, 1.205, 2.063], [2.491, 8.804, 13.695], [10.715, 4.481, 4.283], [6.837, 3.757, 7.717], [8.372, 1.97, 6.697], [1.088, 5.891, 5.64], [4.336, 3.829, 0.975], [8.105, 0.48, 4.656], [8.245, 9.294, 0.12], [1.61, 12.767, 9.751], [5.274, 11.387, 5.177], [8.026, 3.73, 0.733], [13.362, 11.285, 13.236], [9.965, 5.825, 9.936], [0.456, 0.772, 4.224], [11.95, 3.458, 8.351], [6.105, 1.902, 4.067], [13.078, 1.094, 13.186], [9.711, 11.409, 13.744], [3.964, 11.94, 9.202], [12.412, 11.57, 3.741], [10.162, 3.719, 6.596], [4.581, 13.719, 12.667]], "Se": [[9.39, 2.919, 2.999], [4.891, 6.91, 8.419], [7.163, 12.663, 6.083], [1.384, 5.488, 8.758], [12.818, 6.588, 6.255], [14.03, 6.167, 3.276], [0.367, 7.646, 13.177], [11.653, 9.582, 13.166], [4.912, 14.043, 8.36], [12.091, 10.057, 5.814], [2.03, 9.111, 9.95], [4.034, 0.715, 4.362], [10.767, 2.109, 13.768], [12.407, 13.05, 0.46], [6.061, 2.21, 1.578], [3.096, 4.029, 3.018], [9.448, 11.405, 11.276], [2.254, 12.846, 12.618], [13.87, 9.482, 2.345], [7.333, 8.192, 12.181], [11.989, 7.091, 10.042], [12.274, 10.515, 9.342], [3.152, 5.705, 11.972], [7.808, 13.502, 0.489], [10.125, 6.039, 13.702], [6.988, 5.69, 1.921], [10.598, 3.565, 10.332]], "Te": [[5.212, 11.261, 11.428], [11.862, 0.321, 4.87], [9.116, 6.028, 7.454], [2.242, 8.386, 5.751], [6.402, 8.971, 4.883], [10.193, 7.052, 3.724], [3.032, 2.33, 13.337], [11.854, 0.037, 10.95], [7.835, 9.561, 8.681], [0.496, 2.929, 5.914], [3.377, 7.679, 1.864], [6.635, 4.319, 12.119], [5.893, 9.966, 1.127], [1.982, 12.413, 2.53], [1.432, 1.367, 9.758], [9.79, 11.058, 3.056], [13.993, 2.411, 2.034], [9.277, 0.305, 8.461], [0.989, 12.367, 6.982], [7.861, 1.427, 10.605], [4.344, 3.464, 8.988], [5.943, 4.221, 5.243], [13.393, 4.146, 12.231]]}}, "structure_as_vasp_had_left_it": {"cubic_cell_side_angstrom": 14.101, "positions_angstrom": {"Ge": [[13.137, 1.251, 8.806], [13.042, 5.78, 8.476], [11.046, 11.614, 7.499], [12.003, 4.199, 0.454], [13.611, 12.101, 10.814], [5.65, 9.075, 7.472], [8.41, 6.074, 12.029], [2.617, 7.577, 8.295], [4.605, 12.688, 3.116], [0.169, 10.022, 7.338], [12.724, 13.491, 7.169], [3.86, 8.285, 11.611], [5.215, 5.991, 14.065], [8.723, 10.58, 6.013], [12.585, 8.023, 0.89], [1.126, 10.637, 0.703], [9.181, 13.589, 2.456], [3.16, 1.904, 7.532], [1.389, 0.433, 0.167], [5.638, 12.616, 0.78], [13.152, 3.965, 3.944], [1.818, 5.621, 1.848], [1.266, 5.422, 13.476], [5.175, 1.36, 10.496], [3.698, 10.677, 7.112], [8.785, 7.181, 1.457], [7.644, 12.032, 9.899], [11.074, 1.209, 2.032], [2.487, 8.851, 13.765], [10.741, 4.599, 4.296], [6.777, 3.27, 7.767], [8.58, 1.822, 6.556], [1.055, 5.885, 5.709], [4.338, 3.801, 1.064], [8.035, 0.343, 4.597], [8.24, 9.277, 0.05], [1.811, 12.971, 10.141], [5.225, 11.348, 5.169], [8.069, 3.734, 0.88], [13.393, 11.37, 13.259], [9.817, 5.625, 10.023], [0.381, 0.75, 4.258], [12.057, 3.465, 8.391], [6.02, 1.808, 4.123], [13.047, 1.132, 13.201], [9.748, 11.392, 13.729], [4.017, 12.103, 9.161], [12.433, 11.663, 3.754], [10.273, 3.645, 6.587], [4.775, 13.77, 12.651]], "Se": [[9.444, 2.932, 3.06], [4.946, 6.972, 8.484], [7.125, 12.635, 6.079], [1.34, 5.581, 8.891], [12.838, 6.674, 6.302], [14.079, 6.169, 3.321], [0.373, 7.686, 13.236], [11.728, 9.624, 13.177], [4.969, 0.141, 8.323], [12.191, 10.117, 5.801], [2.097, 9.199, 9.967], [3.965, 0.595, 4.345], [10.741, 2.171, 13.791], [12.386, 13.121, 0.44], [6.072, 2.191, 1.665], [3.043, 4.011, 3.068], [9.564, 11.379, 11.245], [2.44, 12.83, 12.589], [13.884, 9.553, 2.372], [7.32, 8.154, 12.153], [11.586, 7.189, 9.822], [12.531, 10.562, 9.32], [3.197, 5.791, 12.11], [7.854, 13.542, 0.427], [10.094, 6.045, 13.766], [7.007, 5.69, 2.078], [10.754, 3.485, 10.434]], "Te": [[5.355, 11.343, 11.37], [11.809, 0.369, 4.912], [8.574, 5.472, 7.658], [2.318, 8.342, 5.776], [6.447, 8.971, 4.901], [10.258, 7.191, 3.642], [3.053, 2.359, 13.396], [11.925, 0.039, 10.916], [7.932, 9.543, 8.64], [0.461, 2.926, 5.961], [3.389, 7.696, 1.889], [6.606, 4.237, 12.28], [5.918, 9.984, 1.107], [2.023, 12.568, 2.311], [1.528, 1.518, 9.811], [9.818, 11.073, 3.046], [13.981, 2.431, 1.984], [9.26, 0.219, 8.452], [1.064, 12.603, 6.805], [7.873, 1.638, 10.541], [4.331, 3.682, 9.251], [5.621, 4.018, 5.419], [13.394, 4.228, 12.233]]}}, "notes_on_the_results": {"why_null": "Values of youngs_modulus_gpa, bulk_modulus_gpa and shear_modulus_gpa that aren't known to be sound are left out."}, "run_times": ["melt and quench on a learned NEP in LAMMPS, and an anneal on PET-MAD-S 1.6, 6 runs (100 atoms): 1,114 to 1,463 s each on 4 vCPUs (AMD EPYC).", "r²SCAN+rVV10 relaxation in our DFT code, 6 runs (100 atoms): 106 to 343 s each on 8 vCPUs (AMD EPYC, Intel Xeon).", "r²SCAN optical spectrum and HSE06 levels in our DFT code, 6 runs (100 atoms): 108 to 260 s each on 16 vCPUs (AMD EPYC, Intel Xeon)."]}